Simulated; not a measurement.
{"formula": "Ge4Se3S", "space_group": "P-1", "property": "a dopant's or impurity's charge states, levels and formation energy", "of": {"defect": "Cl on Se's site", "site": ["Se", "2i", 0.2975, 0.8064, 0.8498]}, "series": ["Guests on Se's site in Ge4Se3S (P-1)", "Cl on Se's site in different crystals"], "results": {"r²SCAN+rVV10": {"method": {"name": "r²SCAN+rVV10 supercell at one k-point, searched from several starting structures in PBEsol, corrected for its size, and set against HSE06's band edges, with the energies of the states that are stable or nearly so from a larger supercell of 144 atoms at four k-points", "program": "VASP 6.6.1 for the supercells and the alignment of the band edges, and our DFT code for the host's permittivities, gap in HSE06 and competing phases, with our own scripts for the search, the relaxations and the size correction", "known_error": "As it's run here, 16 levels of single donors were 0.12 eV from measured ones on average, or 39% of their mean depth. It gave no value for 4 more, which may be the harder ones. The tests of the method as it's run here weren't blind: the calculation, and our rules for which values count, were refined after results on those cases had been seen, though nothing was fitted to them. With earlier builds and no larger supercell, a blind test missed our pass mark on 20 donors, whose depths were 0.15 eV from measured ones on average (75% of the mean depth). Formation energies were checked only for 8 interstitial 3d metals in Si, and were 0.43 eV (16%) from measured ones on average, and mostly too low.", "formation_energies": "They are VASP's, all lowered by 0.01 eV, which is our DFT code's difference from it on single points at a charge of +1, each with its own elements. That is because VASP's PAW files here are lighter."}, "values": {"host_band_gap_in_HSE06_eV": 1.46, "stable_charges": [1, -1], "transition_levels": [{"charges": "+1/-1", "above_valence_band_eV": 1.25, "below_conduction_band_eV": 0.21}], "formation_energy_with_fermi_level_at_valence_band_top_eV": {"+1": 0.07, "-1": 2.56}, "formation_energy_with_fermi_level_in_mid_gap_eV": 0.8, "growth_for_these_energies": {"favours_the_defect": "most", "chemical_potentials_from_elements_at_0_K_eV": {"Cl": -1.44, "Se": -0.48}, "in_equilibrium_with": ["the phases into which the crystal would decompose, in its place", "elemental Ge", "solid GeSe from Alexandria", "solid GeCl₄ from the Materials Project"]}}, "bader_charges": {"method": "Bader's partition of r²SCAN+rVV10's density in our DFT code, on VASP's structures and spins, in units of e. They are usually much smaller than formal charges.", "by_the_cell's_charge": {"+1": {"guest": -0.61, "atom_that_it_replaces": -0.68, "nearest_neighbours": [{"element": "Ge", "count": 2, "mean_charge": 0.83, "in_the_perfect_crystal": 0.71}]}, "−1": {"guest": -0.64, "atom_that_it_replaces": -0.68, "nearest_neighbours": [{"element": "Ge", "count": 1, "mean_charge": 0.85, "in_the_perfect_crystal": 0.74}]}}}, "second_code": {"method": "Our DFT code repeated the stable states in r²SCAN+rVV10 as single points on VASP's structures and spins, with its own PAW files and its own energies of the elements. It then searched each for a lower electronic state, with the spin free and the atoms held. The structures, the band edges, any change in a larger supercell and any hydrogen-like estimate are taken from the first calculation, so those aren't checked.", "levels_above_valence_band": {"(+1/−1)": {"VASP_eV": 1.25, "dft_eV": 1.26, "difference_as_percent_of_the_gap": 0.7}}, "formation_energy_from_the_elements_in_mid_gap": {"VASP_eV": -0.15, "dft_eV": -0.16, "difference_as_percent": -8.0}, "search_by_charge": {"+1": "It found no state more than 0.05 eV lower.", "−1": "It found no state more than 0.05 eV lower."}}}, "HSE06": {"method": {"name": "HSE06 supercell at one k-point, with the atoms relaxed from where r²SCAN+rVV10 left them after a search in PBEsol, and corrected for its size, with r²SCAN+rVV10's changes of energy in a larger supercell of 144 atoms at four k-points", "program": "Our DFT code, after the semilocal runs in VASP 6.6.1, with our own scripts for the search, the relaxations and the size correction", "known_error": "As it's run here, 19 levels of single donors were 0.10 eV from measured ones on average, or 32% of their mean depth. It gave no value for 1 more, which may be the harder ones. The tests of the method as it's run here weren't blind: the calculation, and our rules for which values count, were refined after results on those cases had been seen, though nothing was fitted to them. With an earlier build of VASP, no larger supercell and the atoms held, a blind test missed our pass mark on 20 donors, whose depths were 0.13 eV from measured ones on average (59% of the mean depth)."}, "values": {"host_band_gap_eV": 1.46, "stable_charges": [1, -1], "transition_levels": [{"charges": "+1/-1", "above_valence_band_eV": 1.29, "below_conduction_band_eV": 0.17}]}}, "DD-RSH-CAM": {"method": {"name": "DD-RSH-CAM supercell at one k-point, with the atoms relaxed from where r²SCAN+rVV10 left them after a search in PBEsol, and corrected for its size, with r²SCAN+rVV10's changes of energy in a larger supercell of 144 atoms at four k-points", "program": "Our DFT code, after the semilocal runs in VASP 6.6.1, with our own scripts for the search, the relaxations and the size correction", "known_error": "As it's run here, 20 levels of single donors were 0.15 eV from measured ones on average, or 50% of their mean depth, and mostly too deep. The tests of the method as it's run here weren't blind: the calculation, and our rules for which values count, were refined after results on those cases had been seen, though nothing was fitted to them. With an earlier build of VASP, no larger supercell and the atoms held, a blind test missed our pass mark on 17 donors, whose depths were 0.19 eV from measured ones on average (79% of the mean depth)."}, "values": {"host_band_gap_eV": 1.41, "stable_charges": [1, -1], "transition_levels": [{"charges": "+1/-1", "above_valence_band_eV": 1.28, "below_conduction_band_eV": 0.13}]}}}, "agreement": "The functionals r²SCAN+rVV10, HSE06 and DD-RSH-CAM agree that this defect can turn positive (a donor level) or negative (an acceptor level), and that it is stable at a charge of +1 and −1. A level counts here however deep it is, and needn't dope the crystal. The one level that can be compared is (+1/−1): r²SCAN+rVV10, HSE06 and DD-RSH-CAM put it 86%, 88% and 91% of the way up their gaps, and differ by 5% of the gap. These results aren't independent: the hybrids start from r²SCAN+rVV10's structures and spins, or from each other's, and try no other charge, and r²SCAN+rVV10 takes HSE06's band edges.", "formation_energy_from_the_elements_in_mid_gap": {"about": "The guest comes from its element at 0 K, and any atom that it replaces returns to its own, so no compound limits their chemical potentials. The Fermi level is in the middle of HSE06's gap, and each method has its own lowest charge there. The elements have r²SCAN's structures and magnetic orders in each method, but for weak moments and moves worth under 0.05 eV, and any change that r²SCAN found in a larger supercell is added in each. Unless it's noted otherwise, the r²SCAN and rev-vdW-DF2 values are VASP's, shifted by our DFT code's difference from it on single points in r²SCAN. The HSE06 value comes from the same code and supercells as its levels, with no dispersion forces. The rev-vdW-DF2 value comes from single points in VASP on r²SCAN's structures and spins, at each charge within 0.5 eV of the lowest in r²SCAN. HSE06's and rev-vdW-DF2's formation energies haven't been checked against measurements.", "r²SCAN+rVV10": {"program": "VASP, shifted towards our DFT code", "charge": 1, "energy_eV": -0.16}, "HSE06": {"program": "our DFT code", "charge": 1, "energy_eV": 0.02, "by_charge_with_fermi_level_at_valence_band_top_eV": {"+1": -0.72, "−1": 1.87}}, "rev-vdW-DF2": {"program": "VASP, shifted towards our DFT code", "charge": 1, "energy_eV": -0.31}, "agreement": {"on_the_sign": "too near zero to tell", "spread_eV": 0.33, "spread_as_percent_of_the_mean_size": 202}}, "explaining_quantities": {"about": "These are for the first supercell, and the charges that came out stable, except those whose energy is only an estimate. Each functional relaxes from the last one's structure, and stops once it's predicted to gain under 8 meV more (16 in r²SCAN, after its first step), so distances may be a few hundredths of an Å off its own minimum, or still the last one's. One k-point can split bonds that should be equal, by as much as 6% for a soft centre in a narrow gap, and so a splitting of that size doesn't show a real distortion. A guest's move off its site may be false too. Orbitals are Kohn–Sham ones at the supercell's one k-point, which misses the band edges, and count from that functional's own valence-band top with no correction for the cell's charge, so they aren't transition levels. The nearest atoms needn't all be bonded.", "host_band_edges_on_r²SCAN+rVV10's_structure_with_the_mean_potentials_aligned": {"r²SCAN+rVV10": {"valence_band_top_eV": 0.0, "conduction_band_bottom_eV": 1.1}, "HSE06": {"valence_band_top_eV": -0.16, "conduction_band_bottom_eV": 1.3}}, "host_static_permittivity_in_r²SCAN_principal_values": [17.0, 17.6, 21.9], "r²SCAN+rVV10": {"moments_and_shares": "within VASP's atomic spheres", "nearest_atoms_of_the_replaced_atom_Å": {"Ge": [2.54, 2.55, 2.59]}, "by_charge": {"+1": {"nearest_atoms_Å": {"Ge": [2.51, 2.53, 3.31]}, "guest_off_its_site_Å": 0.18, "largest_move_of_a_host_atom_Å": 0.72, "the_cell's_moment_μB": 0, "highest_filled_orbital": {"eV": -0.21, "percent_on_the_guest": 1}, "lowest_empty_orbital": {"eV": 1.2, "percent_on_the_guest": 1}}, "-1": {"nearest_atoms_Å": {"Ge": [2.4, 2.95, 3.24]}, "guest_off_its_site_Å": 0.23, "largest_move_of_a_host_atom_Å": 0.98, "the_cell's_moment_μB": 0, "highest_filled_orbital": {"eV": 0.48, "percent_on_the_guest": 1}, "lowest_empty_orbital": {"eV": 1.26, "percent_on_the_guest": 0}}}}, "HSE06": {"moments_and_shares": "Hirshfeld's and Voronoi's, in our DFT code", "nearest_atoms_of_the_replaced_atom_Å": {"Ge": [2.54, 2.54, 2.57]}, "by_charge": {"+1": {"nearest_atoms_Å": {"Ge": [2.5, 2.53, 3.31]}, "guest_off_its_site_Å": 0.21, "largest_move_of_a_host_atom_Å": 0.71, "the_cell's_moment_μB": 0, "highest_filled_orbital": {"eV": -0.21, "percent_on_the_guest": 0}, "lowest_empty_orbital": {"eV": 1.57, "percent_on_the_guest": 1}}, "-1": {"nearest_atoms_Å": {"Ge": [2.37, 2.99, 3.23]}, "guest_off_its_site_Å": 0.25, "largest_move_of_a_host_atom_Å": 0.89, "the_cell's_moment_μB": 0, "highest_filled_orbital": {"eV": 0.53, "percent_on_the_guest": 2}, "lowest_empty_orbital": {"eV": 1.64, "percent_on_the_guest": 0}}}}, "DD-RSH-CAM": {"moments_and_shares": "Hirshfeld's and Voronoi's, in our DFT code", "nearest_atoms_of_the_replaced_atom_Å": {"Ge": [2.55, 2.55, 2.58]}, "by_charge": {"+1": {"nearest_atoms_Å": {"Ge": [2.5, 2.52, 3.32]}, "guest_off_its_site_Å": 0.21, "largest_move_of_a_host_atom_Å": 0.71, "the_cell's_moment_μB": 0, "highest_filled_orbital": {"eV": -0.19, "percent_on_the_guest": 1}, "lowest_empty_orbital": {"eV": 1.53, "percent_on_the_guest": 1}}, "-1": {"nearest_atoms_Å": {"Ge": [2.38, 2.97, 3.25]}, "guest_off_its_site_Å": 0.26, "largest_move_of_a_host_atom_Å": 0.91, "the_cell's_moment_μB": 0, "highest_filled_orbital": {"eV": 0.53, "percent_on_the_guest": 1}, "lowest_empty_orbital": {"eV": 1.59, "percent_on_the_guest": 1}}}}}, "structure": {"host": {"relaxed_in": "r²SCAN+rVV10", "relaxed_by": "our DFT code", "cell": {"a": 5.879, "b": 5.879, "c": 11.485, "alpha": 101.76, "beta": 102.22, "gamma": 100.71}, "sites": [["Ge", "2i", 0.1277, 0.246, 0.1248], ["Ge", "2i", 0.2418, 0.616, 0.6208], ["Ge", "2i", 0.2437, 0.8702, 0.3798], ["Ge", "2i", 0.3627, 0.2547, 0.8678], ["Se", "2i", 0.2075, 0.697, 0.1512], ["Se", "2i", 0.2975, 0.8064, 0.8498], ["Se", "2i", 0.3033, 0.2989, 0.3545], ["S", "2i", 0.1889, 0.2112, 0.6502]], "starting_structure": "an ordered model of a disordered alloy, made by putting other elements into a structure from the Materials Project or the Crystallography Open Database and relaxing it with the learned potential PET-OMat"}, "defect_in_r²SCAN+rVV10": {"supercell_vectors_Å": [[-11.759, 0.017, -0.021], [3.539, -2.952, -10.849], [-3.71, -11.548, 0.007]], "the_16_nearest_atoms_from_the_guest_by_charge_Å": {"+1": [["Ge", -2.44, -0.48, 0.32], ["Ge", -0.07, 2.52, 0.24], ["Ge", 0.83, -0.85, -3.09], ["S", -0.49, 2.75, -2.12], ["Se", -2.76, -0.17, -2.17], ["Ge", 1.12, -3.36, 0.22], ["Ge", 3.52, -0.59, 0.39], ["Se", 2.45, 2.73, 0.04], ["Ge", 1.53, -1.31, 3.13], ["Se", -2.24, -2.99, 0.02], ["Se", 1.34, 1.22, 3.33], ["Se", 3.15, -0.22, -2.15], ["Se", -1.0, -1.64, 3.31], ["S", 0.69, -3.11, -2.19], ["Ge", -2.06, 1.65, 2.96], ["Se", -3.4, 2.74, 0.04]], "-1": [["Ge", 0.42, -0.43, -2.32], ["Ge", -0.36, 2.91, 0.36], ["Ge", 0.94, -3.08, 0.4], ["Ge", 3.24, -0.25, 0.46], ["S", 0.56, -2.84, -1.99], ["S", -0.66, 2.82, -2.04], ["Ge", -3.43, -0.64, 0.64], ["Se", 2.91, 0.06, -2.04], ["Se", -3.03, -0.04, -1.9], ["Se", 2.22, 2.97, 0.22], ["Ge", 1.35, -1.1, 3.28], ["Se", -2.21, -3.05, 0.25], ["Se", -1.17, -1.42, 3.46], ["Se", 1.19, 1.43, 3.48], ["Ge", -2.21, 1.76, 3.04], ["Ge", -1.86, -3.23, -2.21]]}}}, "notes": {"on all the methods": ["Charges from +1 to −1 were calculated, in a supercell of 64 atoms whose images lie 11.8 Å apart. There, at one mean-value k-point, away from Γ, VASP relaxed 58 defect structures with PBEsol, and then, with r²SCAN+rVV10, the best at each charge that the defect held. A relaxation stops, often at its first step in the second functional, once it is predicted to gain under 4 meV more in the first or 8 meV in the second (16 after its first step), and that gain is counted. One that runs out of steps may have up to 50 meV left. The size correction (after Kumagai and Oba) uses a static permittivity of 17 to 22 by axis. Of the structures in PBEsol, 16 began from random distortions on the reported site, at charges of +1 and −1, and eleven of these came to no usable end. Where PBEsol left other forms near the best there, the lowest few were relaxed in r²SCAN+rVV10 too. Last, two in PBEsol began from the best structure of a nearby charge. That stage found no clearly lower state that is counted. Since the first supercell's size can decide between close structures, one more of them, at a charge of −1, was relaxed in r²SCAN+rVV10 in a larger one too. For the charge −1 such a structure lies 0.13 eV (9% of HSE06's gap) below the earlier choice there, and 0.09 eV above it in the first supercell. It takes that one's place in both cells. A structure that was replaced didn't go on to the hybrids, in which it could be the lower. Each of three sites of Se had its own search through the charges. The numbers here are for the site Se2, on which the defect costs least in r²SCAN+rVV10, to within 0.05 eV, at a charge of −1.", "The levels on the other sites are only for information, and are from r²SCAN+rVV10's energies in the first supercell, counted from HSE06's valence-band top. On Se3 it costs as much in mid-gap, and has (+1/−1) at 1.22 eV. On Se1 it costs 0.06 eV more in mid-gap, and has (+1/0) shallow, about 0.011 eV from the conduction-band bottom by a hydrogen-like model.", "Only the nearest neighbours are listed, so longer bonds may be left out.", "An element's sites are numbered in the order in which the structure lists them.", "Every value leaves out spin–orbit coupling, which in r²SCAN+rVV10 hardly changes the host's gap.", "The host was relaxed with its symmetry kept. On a coarser k-mesh that both codes took, VASP's gap with the supercell's PAW files differs from our DFT code's in HSE06 by −0.006 eV (−0.4%), and in DD-RSH-CAM by +0.026 eV (+1.8%).", "DD-RSH-CAM's share of exact exchange comes from the electronic permittivity in r²SCAN, and wasn't made self-consistent. Fitted to the screening in the random-phase approximation on r²SCAN's bands, its inverse range is 1.24 Å⁻¹.", "The search can still miss a lower structure. In 91 settled defects of a random sample, twelve further random starting structures at each charge that they held lowered the least energy at some Fermi level by over 0.1 eV in 11, in r²SCAN's first supercell. The median of those falls was 0.4 eV (17% of the gap), and the largest 1.9 eV. Counting unstable charges too, 27 of 424 states fell by over 0.1 eV. This record's values include no such further random structures.", "To scale any error here, 0.1 eV is 6.9% of this crystal's gap in HSE06. The tests and other runs of ours that the methods' notes cite mostly used earlier builds of the programs."], "on r²SCAN+rVV10": ["Aligned by the mean electrostatic potential, HSE06's valence-band top lies 0.16 eV below r²SCAN+rVV10's, and its conduction-band bottom 0.19 eV above r²SCAN+rVV10's, whose gap is 1.10 eV with the supercell's settings. Unless it is said below, a deep level stays put while those edges move, so its depth changes by that edge's shift.", "With r²SCAN+rVV10, VASP also relaxed the states that are stable or nearly so in a larger supercell, of 144 atoms whose images lie 15.6 Å apart, and corrected them likewise. That changed their energies by +0.01 eV at +1 and +0.07 eV at −1. In that cell they and the perfect crystal were last relaxed with four k-points in place of one, which by itself changed their energies by up to 0.01 eV. The results include those changes, while the structures are the first cell's. Any other charge takes the change of the nearest one that was repeated, or of that one's earlier structure where the larger cell chose another. Counting from the valence-band top, and with the structures that the larger cell chose, the first cell alone gave (+1/−1) at 1.22 eV.", "The level (+1/−1) takes more than one electron at once (negative U), and there the charge 0 lies 0.20 eV higher by a hydrogen-like estimate.", "At a charge of +1, it has 2 Ge at 2.52 Å, where Se had 3 Ge at 2.55 Å (of which 1 Ge is now 3.31 Å away), and one Ge atom has moved 0.7 Å away from the defect's site. At a charge of −1, it has 1 Ge at 2.40 Å, where Se had 3 Ge at 2.55 Å (of which 2 Ge are now 2.95 to 3.55 Å away), and one Ge atom has moved 1.0 Å away from the defect's site.", "These energies put the crystal 31 meV per atom above its competing phases of other formulas, so it is taken as level with them, which narrows the chemical potentials' range or fixes them.", "Cl₂ is taken as no richer than at 1000 K and 1 bar, and all else is at 0 K.", "The chemical potentials rest on energies at 0 K in r²SCAN+rVV10, by our DFT code, of the elements, the host and any competing phases, each relaxed within its symmetry and searched for lower magnetic states in small cells. Those phases were picked from lists of known and predicted crystals by earlier calculations and learned potentials' estimates, so one may have been missed. Unmeasured cells that seem to be only the host with a little of the guest weren't counted.", "The potentials depend on a compound that is made of molecules, and is counted as a solid at 0 K. If it's a gas in a real growth, the defect's cost could differ by an eV or more."], "on HSE06": ["Our DFT code then relaxed the perfect cell and two of the defect's structures in HSE06, on the same lattice but without dispersion forces. The perfect cell's atoms moved by up to 0.02 Å, which gained 0.02 eV, and the defect's structures were given the same moves beforehand. The valence-band top and the gap of 1.47 eV are HSE06's by our DFT code for the crystal's own cell, whose atoms were relaxed likewise, but on a k-mesh and with its symmetry kept. That widened the gap by 0.01 eV.", "At each structure's end our DFT code searched for a lower electronic state, with the net spin free. The atoms were held in that search, so it can miss a state that is lower only once they have moved. For the states that count it found none more than 0.03 eV lower.", "With r²SCAN+rVV10, VASP also relaxed the states that are stable or nearly so in a larger supercell, of 144 atoms whose images lie 15.6 Å apart, and corrected them likewise. That changed their energies by +0.01 eV at +1 and +0.07 eV at −1. In that cell they and the perfect crystal were last relaxed with four k-points in place of one, which by itself changed their energies by up to 0.01 eV. HSE06 wasn't run in that cell, and its energies at those charges are given the same changes. Any other charge takes the change of the nearest one that was repeated, or of that one's earlier structure where the larger cell chose another.", "As the Fermi level rises through the gap, the defect's charge goes from +1 to −1. (+1/−1) lies 1.29 eV above the valence-band top and 0.17 eV below the conduction-band bottom. It takes more than one electron at once (negative U), and there the charge 0 lies 0.16 eV higher by a hydrogen-like estimate.", "Counting from the valence-band top, the study from r²SCAN+rVV10's energies, in HSE06's gap of 1.46 eV on r²SCAN's structure, has (+1/−1) at 1.25 eV.", "At a charge of +1, it has 2 Ge at 2.52 Å, where Se had 3 Ge at 2.55 Å (of which 1 Ge is now 3.31 Å away), and one Ge atom has moved 0.7 Å away from the defect's site. At a charge of −1, it has 1 Ge at 2.37 Å, where Se had 3 Ge at 2.55 Å (of which 2 Ge are now 2.99 to 3.49 Å away), and lies 0.3 Å off the site, and one Ge atom has moved 0.9 Å away from the defect's site.", "The defect's own relaxation in HSE06 gained 0.03 eV at +1 and 0.04 eV at −1."], "on DD-RSH-CAM": ["Our DFT code then relaxed the perfect cell and two of the defect's structures in DD-RSH-CAM, on the same lattice but without dispersion forces. The perfect cell's atoms moved by up to 0.02 Å, which gained 0.01 eV, and the defect's structures were given the same moves beforehand. The valence-band top and the gap of 1.41 eV are DD-RSH-CAM's by our DFT code for the crystal's own cell, whose atoms were relaxed likewise, but on a k-mesh and with its symmetry kept. That hardly changed the gap. DD-RSH-CAM's share of exact exchange falls from 100% at short range to 8% at long range, which is the inverse of the crystal's electronic permittivity, and is half way between at 0.4 Å.", "At each structure's end our DFT code searched for a lower electronic state, with the net spin free. The atoms were held in that search, so it can miss a state that is lower only once they have moved. For the states that count it found none more than 0.03 eV lower.", "With r²SCAN+rVV10, VASP also relaxed the states that are stable or nearly so in a larger supercell, of 144 atoms whose images lie 15.6 Å apart, and corrected them likewise. That changed their energies by +0.01 eV at +1 and +0.07 eV at −1. In that cell they and the perfect crystal were last relaxed with four k-points in place of one, which by itself changed their energies by up to 0.01 eV. DD-RSH-CAM wasn't run in that cell, and its energies at those charges are given the same changes. Any other charge takes the change of the nearest one that was repeated, or of that one's earlier structure where the larger cell chose another.", "As the Fermi level rises through the gap, the defect's charge goes from +1 to −1. (+1/−1) lies 1.28 eV above the valence-band top and 0.13 eV below the conduction-band bottom. It takes more than one electron at once (negative U), and there the charge 0 lies 0.12 eV higher by a hydrogen-like estimate.", "Counting from the valence-band top, the study from r²SCAN+rVV10's energies, in HSE06's gap of 1.5 eV, has (+1/−1) at 1.25 eV. That puts (+1/−1) 0.21 eV below HSE06's conduction-band bottom.", "At a charge of +1, it has 2 Ge at 2.51 Å, where Se had 3 Ge at 2.56 Å (of which 1 Ge is now 3.32 Å away), and one Ge atom has moved 0.7 Å away from the defect's site. At a charge of −1, it has 1 Ge at 2.38 Å, where Se had 3 Ge at 2.56 Å (of which 2 Ge are now 2.97 to 3.52 Å away), and lies 0.3 Å off the site, and one Ge atom has moved 0.9 Å away from the defect's site.", "The defect's own relaxation in DD-RSH-CAM gained 0.03 eV at +1 and 0.03 eV at −1."]}, "run_times": ["HSE06 single point, with a search for lower states, in our DFT code (64 atoms): 1,267 s on 8 vCPUs (Intel Xeon).", "HSE06 relaxation, with a search for lower states, in our DFT code, 3 runs (64 atoms): 297 to 757 s each on 8 vCPUs (AMD EPYC, Intel Xeon).", "HSE06 band edges of the host in our DFT code, 2 runs (16 atoms): 51 to 62 s each on 16 vCPUs (AMD EPYC, Intel Xeon).", "HSE06 relaxation of the host's own cell in our DFT code (16 atoms): 236 s on 8 vCPUs (Intel Xeon).", "DD-RSH-CAM single point, with a search for lower states, in our DFT code (64 atoms): 683 s on 8 vCPUs (AMD EPYC).", "DD-RSH-CAM relaxation, with a search for lower states, in our DFT code, 3 runs (64 atoms): 427 to 1,911 s each on 8 vCPUs (AMD EPYC, Intel Xeon).", "DD-RSH-CAM band edges of the host in our DFT code, 2 runs (16 atoms): 79 to 171 s each on 16 vCPUs (AMD EPYC, Intel Xeon).", "DD-RSH-CAM relaxation of the host's own cell in our DFT code (16 atoms): 495 s on 8 vCPUs (Intel Xeon).", "HSE06 single point of a reference in our DFT code, 2 runs (2 to 3 atoms): 5 to 19 s each on 8 vCPUs (AMD EPYC).", "r²SCAN+rVV10 single point, with a search for lower states, in our DFT code, 3 runs (64 atoms): 99 to 227 s each on 8 vCPUs (Intel Xeon).", "r²SCAN+rVV10 single point of a reference in our DFT code, 2 runs (2 to 3 atoms): 3 to 4 s each on 8 vCPUs (AMD EPYC)."]}